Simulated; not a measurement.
{"formula": "Y2SiO5", "space_group": "Pnma", "property": "Bader charges", "method": {"name": "r²SCAN, with Bader's analysis of the density", "program": "our DFT code", "known_error": "In our tests on over 100 crystals, our DFT code's and VASP's mean charges of an element differed by 0.01 e in the median, and by about 0.3 e at most, in perchlorates, where our DFT code's match a calculation with all the electrons."}, "notes": ["Sites are numbered by element in the order of the structure's list, and are given only where an element's atoms differ by 0.05 e or more.", "A Bader charge is not an oxidation state: in a salt it's usually smaller, and in an alloy it also counts how the atoms share the space.", "Our own script averages the atoms' charges, and gives any maximum of the density on a bond between two like atoms of a non-metal or metalloid to those atoms.", "The remaining notes are on the crystal's structure and ground state.", "The gap in r²SCAN is typically 20 to 30% too narrow, by our tests."], "caution": "The crystal's structure or ground state is in some doubt; see the notes after the results.", "structure": {"cell": {"a": 10.12, "b": 3.651, "c": 10.704}, "sites": [["Y", "4c", 0.0999, 0.25, 0.214], ["Y", "4c", 0.1395, 0.25, 0.5527], ["Si", "4c", 0.1827, 0.25, 0.8719], ["O", "4c", 0.0249, 0.25, 0.8436], ["O", "4c", 0.2228, 0.25, 0.0247], ["O", "4c", 0.2662, 0.25, 0.7342], ["O", "4c", 0.2772, 0.25, 0.3744], ["O", "4c", 0.4902, 0.25, 0.1055]], "relaxed_in": "r²SCAN", "starting_structure": "a calculated one from the Alexandria database"}, "values": {"mean_charges_e": {"Y": 2.26, "Si": 3.3, "O": -1.57}, "charges_of_unlike_sites_e": {"O1": -1.61, "O2": -1.58, "O3": -1.57, "O4": -1.6, "O5": -1.47}, "mean_basin_volumes_Å3": {"Y": 12.2, "Si": 2.8, "O": 14.3}}, "ground_state": {"method": "r²SCAN", "program": "our DFT code", "energy_above_hull_meV_per_atom": 80, "magnetic_order": "none"}, "notes_on_the_results": {"notes": ["The remaining notes are on the crystal's structure and ground state.", "The crystal lies 80 meV per atom above another structure of this formula, a measured one (COD 1542007) in space group C2/c."]}, "run_times": {"this_property": ["Our DFT code, r²SCAN single point with Bader charges (32 atoms, 96 k-points): 17 s on 16 vCPUs (AMD EPYC)."]}}